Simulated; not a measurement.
{"material": "amorphous P₂O₅ on monolayer MoS₂", "family": "amorphous insulators on monolayer channels", "design": {"channel": "MoS2", "host": "P", "guest": null, "share": 0.2, "nitrogen": 0}, "what": "one periodic stack of amorphous P₂O₅ and monolayer MoS₂, with two interfaces", "formula": "Mo12H8O89P34S24", "method": "A stack is periodic, with one perfect trigonal prismatic sheet of 12 formula units between the two faces of a film of the insulator. The film was melted and quenched alone by the learned potential PET-MAD, with every mass set to 25 u, and four hydrogens on each face, which extra anions balance (two H₂O in an oxide). Restraints kept it within 21 Å, the anions apart, and each hydrogen on an anion near its face. That potential, with D3's dispersion, laid the sheet on the film and set the stack's height. Then r²SCAN+rVV10 relaxed its atoms for up to about eight steps at Γ, and r²SCAN at one other k-point lined up the sheet and the film's middle by the potentials at their atoms. The insulator's edges are medians over 6 cells of the glass alone, which PET-MAD quenched and r²SCAN relaxed. They are from PBE0 with 1/ε∞ of exact exchange, in one snapshot of PET-MAD's zero-point and 300 K vibrations. The sheet is cut from the 2H crystal, as r²SCAN+rVV10 relaxes that. Its edges are the free sheet's in HSE06, each moved as spin–orbit coupling moves r²SCAN's. The code is our DFT code, but for the crystal, the spin–orbit shifts and the glass's ε∞, which are VASP's.", "check_against_measurements": {"summary": "This method failed its check, against 20 barriers for holes by photoemission on MoS₂ and WS₂ of one or more layers. A change of insulator was 1.31 eV off (root mean square), where 0.5 was allowed and predicting no change gives 1.28. The values were 1.0 eV off, and the worst, one each of TiO₂ and ZnO, 2.5 eV. Three changes of channel on silica were 0.95 eV off, against 0.57. Six conduction edges by internal photoemission were from 0.4 eV too low to 1.4 eV too high. These figures are from before hydrogen was tethered to the anions in the melt. The channel's gap, which the barrier for electrons subtracts, is unchecked, as are the density, the permittivity and the bonds.", "properties": {}}, "caveats": ["The barriers rest on the dipoles of the film's faces, which the potential and the assumed amount of hydrogen set, and the standard errors leave that out. The potential feels no long-range field, and nothing keeps a film unpolarised. So a stack's barriers are for the film's middle, between faces whose own can differ by 2 eV. An insulator that is grown on a sheet may meet it quite differently, and its screening of the sheet's gap isn't included.", "A stack has a gap if r²SCAN gives it over 0.3 eV at its one k-point. The others are averaged in, and the mean is unsound if they are the majority.", "By our own rule, a cell is partly crystallised if its cations' strongest Bragg peak is over half a perfect crystal's. Glassy ones have 0.15 to 0.4 of it, and some lie between.", "The hybrid's gaps of these glasses can miss those of real films by about 2 eV either way. Silica's is 9.9 eV against a measured 8.9 (Afanas'ev and Stesmans, 2000).", "The quick quench leaves defects in some films, such as molecules of water, or silicon with under four anions."], "this_stack": {"electron_barrier_ev": 4.281, "hole_barrier_ev": 2.539, "r2scan_gap_at_one_k_point_ev": 0.037}, "mean_of_all_stacks": {"electron_barrier_ev": 2.733, "hole_barrier_ev": 4.087, "percent_with_a_gap": 68.75}, "partly_crystallised": false, "strongest_bragg_peak_of_the_cations": 0.284, "closest_pair_across_without_hydrogen": {"atoms": "S–O", "angstrom": 2.81}, "hydrogens_on_no_anion": 0, "oxygens_with_two_or_more_hydrogens": 1, "quench_ps": 15.0, "structure_from_learned_potential": {"lattice_angstrom": [[11.0, 0.0, 0.0], [-5.5, 9.526, 0.0], [0.0, 0.0, 27.494]], "sites_fractional": [["Mo", 0.1656, 0.6626, 0.0522], ["S", 0.8335, 0.3299, 0.9967], ["S", 0.8325, 0.3295, 0.1098], ["Mo", 0.3327, 0.9969, 0.0508], ["S", 0.9982, 0.6637, 0.9963], ["S", 0.9999, 0.6641, 0.1092], ["Mo", 0.1663, 0.1625, 0.0525], ["S", 0.8311, 0.8298, 0.9964], ["S", 0.8329, 0.8301, 0.1098], ["Mo", 0.3344, 0.4966, 0.0536], ["S", 0.9983, 0.1624, 0.9966], ["S", 0.0004, 0.1627, 0.1099], ["Mo", 0.4995, 0.8295, 0.0521], ["S", 0.1682, 0.4956, 0.9975], ["S", 0.1661, 0.4969, 0.1095], ["Mo", 0.4996, 0.3299, 0.0526], ["S", 0.1643, 0.9962, 0.9948], ["S", 0.1678, 0.9959, 0.1078], ["Mo", 0.6659, 0.6634, 0.0532], ["S", 0.3337, 0.3308, 0.9964], ["S", 0.3331, 0.3287, 0.1095], ["Mo", 0.8322, 0.9961, 0.0535], ["S", 0.4998, 0.662, 0.9963], ["S", 0.5003, 0.6651, 0.1098], ["Mo", 0.6658, 0.1629, 0.0528], ["S", 0.332, 0.8282, 0.9949], ["S", 0.332, 0.8314, 0.1068], ["Mo", 0.8325, 0.4964, 0.0529], ["S", 0.5013, 0.1653, 0.9954], ["S", 0.4977, 0.1624, 0.1085], ["Mo", 0.9988, 0.8301, 0.0524], ["S", 0.6661, 0.4972, 0.9965], ["S", 0.6655, 0.4963, 0.1094], ["Mo", 0.9996, 0.3289, 0.0533], ["S", 0.6669, 0.997, 0.9962], ["S", 0.6644, 0.996, 0.1096], ["P", 0.5903, 0.6746, 0.3368], ["O", 0.7968, 0.1536, 0.7879], ["O", 0.6775, 0.284, 0.7712], ["O", 0.9233, 0.3836, 0.7435], ["P", 0.4755, 0.3003, 0.8514], ["O", 0.9688, 0.6768, 0.6824], ["P", 0.3421, 0.7842, 0.8643], ["O", 0.3214, 0.6231, 0.3984], ["O", 0.4917, 0.1952, 0.2536], ["P", 0.0411, 0.5751, 0.8655], ["O", 0.5517, 0.8365, 0.2255], ["O", 0.0597, 0.2869, 0.7837], ["O", 0.7156, 0.8891, 0.6025], ["O", 0.2962, 0.6934, 0.2001], ["O", 0.9932, 0.1246, 0.4463], ["O", 0.7358, 0.9786, 0.4764], ["O", 0.3843, 0.7728, 0.8063], ["O", 0.5409, 0.933, 0.6517], ["O", 0.6694, 0.4847, 0.4541], ["O", 0.9312, 0.1721, 0.8616], ["P", 0.6203, 0.4168, 0.5096], ["P", 0.196, 0.7171, 0.2962], ["O", 0.3479, 0.2796, 0.8747], ["O", 0.7335, 0.1712, 0.6985], ["O", 0.3556, 0.6786, 0.8922], ["O", 0.354, 0.8184, 0.2809], ["O", 0.7905, 0.0366, 0.3008], ["O", 0.3899, 0.5404, 0.4719], ["O", 0.3891, 0.9361, 0.4087], ["P", 0.7855, 0.5081, 0.4178], ["P", 0.8877, 0.3654, 0.4171], ["P", 0.4937, 0.015, 0.5504], ["O", 0.0918, 0.8829, 0.553], ["O", 0.0308, 0.517, 0.9136], ["O", 0.1473, 0.5205, 0.4709], ["O", 0.2228, 0.806, 0.7478], ["O", 0.4045, 0.9524, 0.2036], ["O", 0.6788, 0.533, 0.5446], ["O", 0.2095, 0.2954, 0.4845], ["O", 0.3296, 0.4514, 0.5604], ["O", 0.4604, 0.284, 0.7933], ["O", 0.19, 0.5894, 0.3225], ["O", 0.5187, 0.6009, 0.8045], ["P", 0.0616, 0.4283, 0.774], ["O", 0.1035, 0.9283, 0.7151], ["O", 0.159, 0.0547, 0.4846], ["O", 0.3927, 0.0505, 0.5693], ["O", 0.4517, 0.3631, 0.4993], ["O", 0.1725, 0.8022, 0.3381], ["O", 0.2428, 0.015, 0.7958], ["P", 0.9324, 0.7533, 0.8397], ["O", 0.1463, 0.031, 0.2057], ["O", 0.4969, 0.0055, 0.4932], ["O", 0.8254, 0.8878, 0.2384], ["P", 0.1326, 0.0716, 0.2548], ["O", 0.9954, 0.8588, 0.8771], ["O", 0.5408, 0.2131, 0.8693], ["O", 0.9875, 0.8965, 0.6332], ["O", 0.5653, 0.5815, 0.3779], ["P", 0.103, 0.8939, 0.495], ["P", 0.561, 0.8926, 0.7036], ["O", 0.0021, 0.1118, 0.5389], ["O", 0.747, 0.3541, 0.3942], ["O", 0.2365, 0.8764, 0.4864], ["O", 0.995, 0.3796, 0.3831], ["O", 0.4934, 0.9637, 0.7411], ["P", 0.1868, 0.9525, 0.3406], ["P", 0.0457, 0.8226, 0.6679], ["O", 0.9067, 0.4954, 0.4491], ["P", 0.7774, 0.2384, 0.7454], ["O", 0.4039, 0.9343, 0.8752], ["P", 0.2916, 0.5976, 0.4548], ["O", 0.63, 0.288, 0.5129], ["P", 0.6129, 0.9333, 0.5988], ["O", 0.8359, 0.6235, 0.3837], ["O", 0.0987, 0.6771, 0.255], ["O", 0.3746, 0.7577, 0.4725], ["O", 0.4919, 0.3266, 0.3303], ["O", 0.8323, 0.1186, 0.2122], ["O", 0.8387, 0.2361, 0.4537], ["O", 0.1481, 0.988, 0.3862], ["O", 0.1857, 0.8843, 0.6355], ["O", 0.7749, 0.7052, 0.8272], ["P", 0.833, 0.0904, 0.4447], ["O", 0.6472, 0.083, 0.5753], ["P", 0.3483, 0.4153, 0.5116], ["O", 0.3432, 0.0538, 0.3214], ["P", 0.4152, 0.8266, 0.2263], ["P", 0.2957, 0.5444, 0.3476], ["O", 0.8033, 0.0702, 0.3884], ["O", 0.1543, 0.3372, 0.9007], ["O", 0.1718, 0.7203, 0.8525], ["O", 0.6733, 0.6894, 0.292], ["P", 0.8052, 0.9567, 0.3502], ["O", 0.0249, 0.1207, 0.2639], ["P", 0.8545, 0.0365, 0.2492], ["O", 0.6055, 0.4602, 0.8554], ["P", 0.6311, 0.5716, 0.8128], ["P", 0.0829, 0.1455, 0.4944], ["O", 0.9763, 0.7913, 0.4711], ["P", 0.3729, 0.8968, 0.4595], ["P", 0.3655, 0.8131, 0.7553], ["O", 0.4325, 0.6424, 0.3182], ["O", 0.0227, 0.4637, 0.8258], ["O", 0.6727, 0.5059, 0.7683], ["O", 0.2094, 0.1246, 0.5999], ["P", 0.5788, 0.3433, 0.7526], ["O", 0.1872, 0.5401, 0.7522], ["P", 0.4084, 0.2083, 0.2993], ["O", 0.0055, 0.7819, 0.7876], ["O", 0.2416, 0.3949, 0.3472], ["O", 0.2735, 0.2024, 0.2754], ["O", 0.9169, 0.6034, 0.852], ["P", 0.9308, 0.1422, 0.8075], ["O", 0.5303, 0.3152, 0.7032], ["O", 0.684, 0.888, 0.7188], ["O", 0.9347, 0.02, 0.79], ["O", 0.0983, 0.9514, 0.2942], ["O", 0.4715, 0.8606, 0.5676], ["O", 0.6453, 0.8349, 0.357], ["O", 0.4082, 0.7429, 0.7145], ["P", 0.1497, 0.8994, 0.765], ["P", 0.1347, 0.9737, 0.6006], ["H", 0.5893, 0.2675, 0.2559], ["H", 0.4489, 0.0403, 0.2219], ["H", 0.7528, 0.8008, 0.2605], ["H", 0.2017, 0.6746, 0.2113], ["H", 0.0285, 0.2453, 0.8785], ["H", 0.183, 0.4357, 0.9024], ["H", 0.4805, 0.1082, 0.871], ["H", 0.2342, 0.3279, 0.8892]]}, "structure_after_r2scan": {"lattice_angstrom": [[11.0, 0.0, 0.0], [-5.5, 9.526, 0.0], [0.0, 0.0, 27.494]], "sites_fractional": [["Mo", 0.2162, 0.6467, 0.0518], ["S", 0.8839, 0.3135, 0.9949], ["S", 0.8827, 0.313, 0.1086], ["Mo", 0.3824, 0.9799, 0.0515], ["S", 0.0492, 0.6478, 0.9956], ["S", 0.0487, 0.6459, 0.1083], ["Mo", 0.2154, 0.1455, 0.0524], ["S", 0.8822, 0.8134, 0.9958], ["S", 0.8825, 0.8134, 0.1091], ["Mo", 0.3832, 0.4798, 0.0526], ["S", 0.0491, 0.146, 0.9958], ["S", 0.0491, 0.1469, 0.1088], ["Mo", 0.5502, 0.8137, 0.051], ["S", 0.2174, 0.4804, 0.9965], ["S", 0.2161, 0.4807, 0.109], ["Mo", 0.549, 0.3127, 0.0522], ["S", 0.2148, 0.9795, 0.9952], ["S", 0.2161, 0.9789, 0.1086], ["Mo", 0.7161, 0.6463, 0.0523], ["S", 0.3823, 0.3128, 0.996], ["S", 0.3825, 0.3124, 0.1091], ["Mo", 0.8825, 0.9801, 0.0524], ["S", 0.5495, 0.6452, 0.9954], ["S", 0.55, 0.648, 0.1086], ["Mo", 0.7167, 0.1464, 0.0518], ["S", 0.3822, 0.8133, 0.9948], ["S", 0.3849, 0.814, 0.1068], ["Mo", 0.8828, 0.4794, 0.0517], ["S", 0.5496, 0.1467, 0.9953], ["S", 0.5492, 0.1455, 0.1085], ["Mo", 0.0489, 0.8136, 0.0523], ["S", 0.7152, 0.4792, 0.9954], ["S", 0.7165, 0.4793, 0.1086], ["Mo", 0.0497, 0.3135, 0.0521], ["S", 0.7171, 0.9805, 0.9947], ["S", 0.715, 0.9791, 0.1084], ["P", 0.541, 0.6747, 0.3332], ["O", 0.8562, 0.1886, 0.7838], ["O", 0.7653, 0.3454, 0.7696], ["O", 0.9954, 0.403, 0.7326], ["P", 0.5275, 0.3135, 0.8471], ["O", 0.9877, 0.6852, 0.694], ["P", 0.3949, 0.8068, 0.8643], ["O", 0.2737, 0.6175, 0.398], ["O", 0.4522, 0.1877, 0.2737], ["P", 0.0926, 0.594, 0.8634], ["O", 0.5, 0.8511, 0.2271], ["O", 0.12, 0.3296, 0.7899], ["O", 0.6467, 0.8733, 0.5885], ["O", 0.2478, 0.7084, 0.196], ["O", 0.9371, 0.1149, 0.4446], ["O", 0.6785, 0.9868, 0.474], ["O", 0.4414, 0.8127, 0.8057], ["O", 0.5554, 0.9848, 0.65], ["O", 0.6385, 0.4959, 0.4548], ["O", 0.9736, 0.1998, 0.8614], ["P", 0.5709, 0.3957, 0.5026], ["P", 0.1343, 0.6989, 0.2948], ["O", 0.3935, 0.2864, 0.8665], ["O", 0.7705, 0.2016, 0.697], ["O", 0.4139, 0.6991, 0.8884], ["O", 0.291, 0.8082, 0.2809], ["O", 0.7434, 0.0345, 0.2979], ["O", 0.3349, 0.5229, 0.4704], ["O", 0.2778, 0.8882, 0.4147], ["P", 0.7436, 0.5144, 0.4142], ["P", 0.839, 0.3649, 0.4088], ["P", 0.4369, 0.0202, 0.548], ["O", 0.0159, 0.8704, 0.5615], ["O", 0.0939, 0.5115, 0.9042], ["O", 0.0824, 0.4688, 0.4625], ["O", 0.2633, 0.8314, 0.7511], ["O", 0.3487, 0.9647, 0.2086], ["O", 0.6219, 0.4835, 0.5466], ["O", 0.1645, 0.2691, 0.4797], ["O", 0.2824, 0.42, 0.5567], ["O", 0.5295, 0.3099, 0.7885], ["O", 0.139, 0.5778, 0.3221], ["O", 0.5689, 0.6257, 0.8112], ["P", 0.1197, 0.4639, 0.7711], ["O", 0.1303, 0.9415, 0.7208], ["O", 0.0821, 0.0217, 0.486], ["O", 0.3537, 0.0816, 0.5634], ["O", 0.409, 0.3516, 0.4906], ["O", 0.0981, 0.7744, 0.3367], ["O", 0.2829, 0.0396, 0.7987], ["P", 0.9822, 0.7789, 0.8484], ["O", 0.1233, 0.0575, 0.2054], ["O", 0.4191, 0.9723, 0.493], ["O", 0.7839, 0.8888, 0.2355], ["P", 0.0968, 0.0732, 0.2562], ["O", 0.0482, 0.8948, 0.882], ["O", 0.5936, 0.2278, 0.8658], ["O", 0.9623, 0.8872, 0.6498], ["O", 0.5197, 0.5811, 0.3744], ["P", 0.0266, 0.8659, 0.5035], ["P", 0.5978, 0.9417, 0.6984], ["O", 0.9514, 0.1167, 0.5377], ["O", 0.6951, 0.3586, 0.3907], ["O", 0.1613, 0.8476, 0.4997], ["O", 0.9294, 0.3665, 0.3703], ["O", 0.5343, 0.0031, 0.7415], ["P", 0.1118, 0.9243, 0.3404], ["P", 0.05, 0.8284, 0.677], ["O", 0.8734, 0.5034, 0.4393], ["P", 0.84, 0.2749, 0.7412], ["O", 0.4518, 0.9536, 0.8796], ["P", 0.2282, 0.5689, 0.4523], ["O", 0.5816, 0.2671, 0.4975], ["P", 0.5671, 0.9438, 0.5936], ["O", 0.7857, 0.6299, 0.3804], ["O", 0.0384, 0.6511, 0.2532], ["O", 0.2848, 0.7187, 0.4779], ["O", 0.4199, 0.2937, 0.3524], ["O", 0.8054, 0.1271, 0.2111], ["O", 0.7975, 0.2431, 0.4476], ["O", 0.0493, 0.9494, 0.3825], ["O", 0.1653, 0.8909, 0.6344], ["O", 0.8219, 0.7257, 0.8381], ["P", 0.7807, 0.0916, 0.4416], ["O", 0.5994, 0.0842, 0.5639], ["P", 0.2988, 0.3926, 0.5066], ["O", 0.2757, 0.0281, 0.3323], ["P", 0.3606, 0.8351, 0.2264], ["P", 0.2466, 0.5381, 0.3468], ["O", 0.7497, 0.0675, 0.3852], ["O", 0.2007, 0.3353, 0.9014], ["O", 0.2252, 0.7408, 0.853], ["O", 0.6231, 0.689, 0.2886], ["P", 0.7552, 0.9561, 0.3474], ["O", 0.9835, 0.115, 0.2672], ["P", 0.819, 0.0389, 0.2478], ["O", 0.6535, 0.4736, 0.8564], ["P", 0.6812, 0.5959, 0.8186], ["P", 0.0252, 0.1309, 0.4927], ["O", 0.9012, 0.7552, 0.4815], ["P", 0.2825, 0.8582, 0.4656], ["P", 0.4116, 0.8481, 0.7555], ["O", 0.3821, 0.6379, 0.3168], ["O", 0.0508, 0.5105, 0.8131], ["O", 0.7325, 0.5486, 0.7716], ["O", 0.1484, 0.1159, 0.6047], ["P", 0.655, 0.3904, 0.751], ["O", 0.253, 0.5761, 0.7541], ["P", 0.3517, 0.1885, 0.3154], ["O", 0.0488, 0.7995, 0.7952], ["O", 0.1967, 0.3895, 0.3483], ["O", 0.2294, 0.1916, 0.285], ["O", 0.9732, 0.6353, 0.8653], ["P", 0.9868, 0.1782, 0.8074], ["O", 0.6171, 0.3713, 0.7006], ["O", 0.723, 0.9334, 0.7059], ["O", 0.9958, 0.0593, 0.7892], ["O", 0.0529, 0.9353, 0.288], ["O", 0.4053, 0.8752, 0.5773], ["O", 0.5948, 0.8336, 0.3538], ["O", 0.4508, 0.7853, 0.7116], ["P", 0.1874, 0.92, 0.7699], ["P", 0.0841, 0.966, 0.6074], ["H", 0.5502, 0.2451, 0.2828], ["H", 0.4006, 0.0487, 0.2287], ["H", 0.7096, 0.8042, 0.2572], ["H", 0.1506, 0.6729, 0.2089], ["H", 0.0726, 0.2596, 0.88], ["H", 0.2364, 0.4358, 0.9012], ["H", 0.5321, 0.1238, 0.8713], ["H", 0.2708, 0.3164, 0.8866]]}, "definitions": "The barrier for holes is the channel's valence edge less the insulator's, and that for electrons is the insulator's conduction edge less the channel's. By our own rule, the glass's valence edge passes over one filled level for every 20 anions, which in oxides usually puts it 0.2 to 0.7 eV under the highest, and with nitrogen can put it further. Its conduction edge passes over up to as many empty levels that are spread over fewer than ten atoms.", "run_times": ["r²SCAN and HSE06 on the channel in our DFT code, 2 runs (3 to 12 atoms): 8 to 30 s each on 16 vCPUs (AMD EPYC, Intel Xeon).", "melt, quench and vibrations of the glass with PET-MAD, 6 runs (112 atoms): 2,227 to 4,585 s each on 4 vCPUs (AMD EPYC).", "r²SCAN relaxation of the glass in our DFT code, 6 runs (112 atoms): 419 to 1,302 s each on 16 vCPUs (AMD EPYC, Intel Xeon).", "levels of the glass in our DFT code, once with HSE06 and twice with dielectric-dependent PBE0, 6 runs (112 atoms): 231 to 445 s each on 16 vCPUs (AMD EPYC, Intel Xeon).", "melt and quench of the film with PET-MAD, 16 runs (131 atoms): 1,345 to 3,833 s each on 4 vCPUs (AMD EPYC, Intel Xeon).", "relaxation of the sheet on the film with PET-MAD and D3, 16 runs (167 atoms): 310 to 836 s each on 4 vCPUs (AMD EPYC, Intel Xeon).", "r²SCAN+rVV10 relaxation of the stack in our DFT code, 16 runs (167 atoms): 58 to 275 s each on 16 vCPUs (AMD EPYC, Intel Xeon)."]}